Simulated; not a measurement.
{"formula": "CdCN2", "space_group": "R-3m", "property": "pair of antisites", "of": {"defect": "C and N on each other's sites", "charge": 0}, "method": {"name": "r²SCAN supercell, relaxed in a fixed cell", "program": "dft", "known_error": "It wasn't checked against measurement; in seven tests a larger cell changed it by up to 0.34 eV, and may change it by more where the two atoms aren't neighbours or leave their sites."}, "notes": ["Two nearby atoms of unlike elements, from among C and N, were exchanged in a supercell of 72 atoms that repeats every 10.6 Å, and all atoms were relaxed in the fixed cell.", "Only the neutral defect was calculated, though in a crystal with a gap a charged one may cost less.", "The remaining notes are on the crystal's structure and ground state.", "The gap in r²SCAN is typically 20 to 30% too narrow, by our tests."], "caution": "Some of these results are doubtful; see the notes after them.", "values": {"energy_to_exchange_two_nearby_atoms_eV": 2.58}, "structure": {"cell": {"a": 3.547, "c": 14.549}, "sites": [["Cd", "3a", 0, 0, 0], ["C", "3b", 0, 0, 0.5], ["N", "6c", 0, 0, 0.4156]], "relaxed_in": "r²SCAN", "starting_structure": "a measured one from the Crystallography Open Database"}, "ground_state": {"method": "r²SCAN", "program": "dft", "energy_above_hull_meV_per_atom": 0, "magnetic_order": "none"}, "notes_on_the_results": {"notes": ["The pair is C–N (1.23 Å), whose exchange takes 2.58 eV.", "The mean distance to the atoms that were nearest to each site goes from 1.23 to 1.22 Å with N on C's site (1 C and 1 N) and from 1.23 to 1.21 Å with C on N's site (1 N).", "The crystal's gap in r²SCAN is 2.78 eV, and the swap leaves no level deep in it, and no free electrons or holes.", "A learned potential (PET-OMat) gave DFT its first guess, and found no other low minimum by pushing the atoms around this pair, leaving aside any in which it goes back. The relaxation kept any symmetry that the pair has, which may be all that stops its atoms from going back."]}, "run_times": {"this_property": ["The learned potential PET-OMat, relaxations of a supercell with an antisite pair (72 atoms, 1 defect position): 82 s on 16 vCPUs (AMD EPYC).", "r²SCAN relaxation in a fixed cell, 2 runs (72 atoms, 9 k-points): 24 s (5 steps) and 32 s (6 steps) on 16 vCPUs (AMD EPYC).", "r²SCAN single point, 3 runs (72 atoms): from 28 s (18 k-points) to 38 s (9 k-points, spin-polarised) on 16 vCPUs (AMD EPYC), summing to 96 s.", "r²SCAN single point, 2 runs (4 atoms): 6 s (162 k-points) and 7 s (324 k-points) on 4 vCPUs (AMD EPYC).", "Together these used 63 vCPU-minutes.", "Its runs, timed or not, include those on the perfect crystal."]}}